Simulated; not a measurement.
{"formula": "CsBiF6", "space_group": "R-3", "property": "infrared spectrum", "method": {"name": "r²SCAN, from the harmonic vibrations at Γ and the Born charges", "program": "dft", "known_error": "In our tests of r²SCAN on 200 measured infrared and Raman lines of 41 crystals, half of the frequencies were within 1.6% and nine in ten within 7%, soft ones worst, but no intensity was compared with a measurement."}, "notes": ["By symmetry, the optical modes are 3Ag + 3Eg, seen in Raman spectra alone; and 4Au + 4Eu, seen in infrared spectra alone.", "Only a few kinds of bond are examined in naming a mode's motion, so it may also stretch others.", "The lines are at their harmonic, transverse frequencies. Stability away from Γ wasn't calculated. Intensities are areas, averaged over directions and for a mole of the formula as it's written. A relative one has the largest as 100, and is null where symmetry forbids the line. Brackets give the direction of the field that is absorbed. Only the main shares of the kinetic energy are given.", "The values leave out spin–orbit coupling.", "The remaining notes are on the crystal's structure and ground state.", "The gap of a halide in r²SCAN is typically 25 to 35% too narrow, by our tests."], "structure": {"cell": {"a": 7.975, "c": 8.173}, "sites": [["Cs", "3a", 0, 0, 0], ["Bi", "3b", 0, 0, 0.5], ["F", "18f", 0.0503, 0.2229, 0.6456]], "relaxed_in": "r²SCAN", "starting_structure": "a measured one from the Crystallography Open Database"}, "values": {"infrared_active_lines": 8, "strongest_line_cm-1": 543, "its_intensity_km_per_mol": 446, "total_intensity_km_per_mol": 1040, "highest_polar_longitudinal_frequency_cm-1": 578, "lines": [{"frequency_cm-1": 65, "symmetry": "Eu (⊥ c)", "relative_intensity": 9, "raman_active": false, "kinetic_energy": "Cs 70%, Bi 18%"}, {"frequency_cm-1": 66, "symmetry": "Au (∥ c)", "relative_intensity": 6, "raman_active": false, "kinetic_energy": "Cs 71%, Bi 16%"}, {"frequency_cm-1": 78, "symmetry": "Eg", "relative_intensity": null, "raman_active": true, "kinetic_energy": "F 100%", "motion": "turns BiF₆ groups"}, {"frequency_cm-1": 81, "symmetry": "Ag", "relative_intensity": null, "raman_active": true, "kinetic_energy": "F 100%", "motion": "turns BiF₆ groups"}, {"frequency_cm-1": 136, "symmetry": "Au (∥ c)", "relative_intensity": 0, "raman_active": false, "kinetic_energy": "F 100%", "motion": "bends BiF₆ groups"}, {"frequency_cm-1": 149, "symmetry": "Eu (⊥ c)", "relative_intensity": 0, "raman_active": false, "kinetic_energy": "F 98%", "motion": "bends BiF₆ groups"}, {"frequency_cm-1": 192, "symmetry": "Eu (⊥ c)", "relative_intensity": 43, "raman_active": false, "kinetic_energy": "F 78%, Bi 21%", "motion": "bends BiF₆ groups"}, {"frequency_cm-1": 210, "symmetry": "Au (∥ c)", "relative_intensity": 26, "raman_active": false, "kinetic_energy": "F 76%, Bi 24%", "motion": "bends BiF₆ groups"}, {"frequency_cm-1": 215, "symmetry": "Ag", "relative_intensity": null, "raman_active": true, "kinetic_energy": "F 100%", "motion": "bends BiF₆ groups"}, {"frequency_cm-1": 228, "symmetry": "Eg", "relative_intensity": null, "raman_active": true, "kinetic_energy": "F 100%", "motion": "bends BiF₆ groups"}, {"frequency_cm-1": 510, "symmetry": "Eg", "relative_intensity": null, "raman_active": true, "kinetic_energy": "F 100%", "motion": "stretches Bi–F antisymmetrically"}, {"frequency_cm-1": 543, "symmetry": "Eu (⊥ c)", "relative_intensity": 100, "raman_active": false, "kinetic_energy": "F 86%", "motion": "stretches Bi–F antisymmetrically"}, {"frequency_cm-1": 546, "symmetry": "Au (∥ c)", "relative_intensity": 50, "raman_active": false, "kinetic_energy": "F 86%", "motion": "stretches Bi–F antisymmetrically"}, {"frequency_cm-1": 551, "symmetry": "Ag", "relative_intensity": null, "raman_active": true, "kinetic_energy": "F 100%", "motion": "stretches Bi–F symmetrically"}]}, "ground_state": {"method": "r²SCAN", "program": "dft", "energy_above_hull_meV_per_atom": 0, "magnetic_order": "none"}, "notes_on_the_results": {"notes": ["The Born charges, as means over directions and each element's atoms, are 1.36 for Cs, 3.87 for Bi and −0.87 for F. A line's dipole needn't follow from the mean Born charges, since their principal values run from −1.30 to −0.61 for F."]}, "run_times": {"this_property": ["r²SCAN DFPT Γ-point phonons, permittivity and Born charges with their ground state (8 atoms, 81 k-points, further k-points of its own for the field's response): 14 s on 16 vCPUs (AMD EPYC)."]}}